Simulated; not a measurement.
{"series": "HfO2 with 1 X on cation sites and 1 anion vacancy, in a cell of 32 formula units, as a (111) film at +3% strain", "what_changes": "the element X", "about": "These values are gathered from the members' own records, and the series may have further members that aren't given here. A pair of members is compared in the methods that have both. The methods disagree on it if two put it in opposite orders, each by more than any stated margin, and it's otherwise too close to tell if one is within that margin. Signs are counted likewise. A percentage is null where the mean size is within the margin. Agreement between methods doesn't show that they're right.", "quantities": [{"quantity": "the monoclinic (P2₁/c) phase's energy over that of the polar phase in the film's named orientation, in meV per formula unit"}, {"quantity": "the tetragonal (P4₂/nmc) phase's energy over that of the polar phase in the film's named orientation, in meV per formula unit"}, {"quantity": "the best-oriented polar phase's energy over that of the polar phase in the film's named orientation, in meV per formula unit"}, {"quantity": "the polar phase's gap, in eV", "methods_and_checks": ["DFT, from structures that the learned potential PET-MAD proposed. Each semilocal functional has its own relaxations, and any other method is a single point on those of r²SCAN+rVV10. A film is a bulk cell, strained from its own composition's stress-free polar phase. The gap counts a defect's level. The nearest checks against measurements follow. The HSE06 gap, against a film of Hf0.5Zr0.5O2: 6% too high on 1 value (mark 10%). This met our marks."], "agreement": {"margin": 0.03, "all methods": {"on_each_pair's_order": {"agree": 4, "disagree": 0, "too_close_to_tell": 2}}}}, {"quantity": "the barrier to uniform reversal by the tetragonal structure, in meV per formula unit"}, {"quantity": "the barrier to uniform reversal across the cation planes, in meV per formula unit"}, {"quantity": "the barrier on the lowest free path found, in meV per formula unit"}, {"quantity": "the polarisation that reverses by the tetragonal structure, in μC/cm²", "methods_and_checks": ["DFT, from structures that the learned potential PET-MAD proposed. Each semilocal functional has its own relaxations, and any other method is a single point on those of r²SCAN+rVV10. A film is a bulk cell, strained from its own composition's stress-free polar phase. The nearest checks against measurements follow, for r²SCAN+rVV10. The polarisation by the tetragonal route, against spontaneous ones inferred from Y-doped HfO2 films: 12% off on 3 values (mark 20%). This met our marks. That polarisation, against √3 times the remanent one of (111) HfO2 films with Ce, Y or Zr: 2.1 times as large on 5 values (mark 20%); the changes are 46% off; 2 of 2 go the right way. This missed our marks. A remanent value counts only the part of a film that is polar and switches."], "agreement": {"margin": 0.3, "all methods": {"on_each_pair's_order": {"agree": 1, "disagree": 0}}}}, {"quantity": "the polarisation that reverses across the cation planes, in μC/cm²", "methods_and_checks": ["DFT, from structures that the learned potential PET-MAD proposed. Each semilocal functional has its own relaxations, and any other method is a single point on those of r²SCAN+rVV10. A film is a bulk cell, strained from its own composition's stress-free polar phase. The nearest checks against measurements follow, for r²SCAN+rVV10. The polarisation by the tetragonal route, against spontaneous ones inferred from Y-doped HfO2 films: 12% off on 3 values (mark 20%). This met our marks. That polarisation, against √3 times the remanent one of (111) HfO2 films with Ce, Y or Zr: 2.1 times as large on 5 values (mark 20%); the changes are 46% off; 2 of 2 go the right way. This missed our marks. A remanent value counts only the part of a film that is polar and switches."], "agreement": {"margin": 0.3, "all methods": {"on_each_pair's_order": {"agree": 4, "disagree": 0, "too_close_to_tell": 2}}}}]}